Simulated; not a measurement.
{"fragment": "SiH2Cl2", "formula": "SiH2Cl2", "covered_by": "CH3CH(CH3)O*, 6 in the cell, or 4.4 a nm²", "face": "C54-TiSi₂(111)", "about": "Part of a network of reactions for the thermal atomic layer deposition of TiSi2 on itself. The slab was cut from the crystal at rev-vdW-DF2's lattice (a = 4.805, b = 8.267, c = 8.541 Å), and is 6.9 Å thick, with its lowest 42% of atoms held and Si outermost. In rev-vdW-DF2 it had the lowest surface energy of 26 endings of 9 low-index faces that aren't polar, each in its smallest cell, at chemical potentials midway between those of the film's equilibria with its two neighbouring solids. In rev-vdW-DF2's tests of this slab with Cl, CO and an adatom, a finer k-mesh than the energies' moved an energy of adsorption by up to 0.01 eV (1.1%), a wider cell (where the site was the same) by 0.006 eV (0.5%), and more held layers by 0.04 eV (3.5%), where the percentages are of those energies' mean size. The film is taken to be this form of the crystal, though it may grow in another, or be amorphous.", "method": "Plane-wave PAW DFT in our DFT code. rev-vdW-DF2 made the structures and vibrations, from starts that learned potentials proposed, and r²SCAN+rVV10, optB88-vdW and RPBE are single points on those structures. optB88-vdW is close kin to rev-vdW-DF2, so their agreement shows little. RPBE has no dispersion, so it binds large fragments too weakly, to the slab and to each other. A star marks what is adsorbed. Energies are electronic, with no zero-point energy unless they say so. PET-MAD ran with D3 dispersion. The slab is Ti24Si48, with its lowest 30 atoms held, in a cell of 1.36 nm² by 27.5 Å, with a dipole correction. Its k-mesh is 2×2 shifted for structures and 3×3 for energies, which are extrapolated from a Gaussian smearing of 0.2 eV. Each energy had a search for lower electronic states. rev-vdW-DF2's also tested for a magnet, and the other methods have spin only where it found one. In a bond or a structure the slab's atoms are marked (s) and the layer's (l), and z is from the slab's highest atom under the layer alone. Atoms count as bonded within 1.22 times the sum of their covalent radii plus 0.1 Å, and hollows of different stacking aren't told apart. Wavenumbers are with the slab held still, so by the reduced mass the stretch of a bond to one of its atoms is too low, by up to about half where that atom is much the lighter. The layer is held still too, so the stretch of a heavy atom's bond to one of its light atoms can be several times too low. The layer's copies are spectators, and whatever the equation names is added to them. Every structure has that same count, which stay whole on the slab but are arranged anew, and its energy is taken against the layer alone, as its own search arranged it, which needn't be the lowest way. What is added can squeeze the spectators into the rest of a small cell, which can cost more than on a wide face at this coverage. Only a metal atom that is added, bare or in a complex, may bond to spectators, and not if one of its ligands is their like. Any other bond to one counts as another species, and so as another step. Whether such a layer would form, or last at a process's temperature, isn't tested here.", "the_layer_alone_in_rev-vdW-DF2": {"copies_by_their_bonds": {"O to 1 Si": 3, "O to 1 Si and 1 Ti": 3}, "it_rebuilds_the_face": "It moves atoms of the slab by up to about 1.1 Å."}, "known_errors": ["Against 9 binding energies of H, O and small molecules on Ru, Rh and Ir, derived from measurements, the mean absolute error was 0.33 eV (29% of the mean size) in rev-vdW-DF2, 0.49 (43%) in r²SCAN+rVV10, 0.33 (29%) in optB88-vdW and 0.29 (25%) in RPBE. In rev-vdW-DF2, all of them were too strong. RPBE's error is mostly that of NH₃ and two alkanes, which it binds too weakly or not at all. In rev-vdW-DF2, 7 differences between them of over 0.2 eV (0.61 on average) were 25% off, and 100% had the right sign. So rev-vdW-DF2 missed our pass mark (0.2 eV and 25%, with differences under 50% off and 85% right in sign). Trends between faces are barely tested. No measured case had a halogen, a precursor or a large ligand, or was on Mo or a compound.", "That check is of clean faces. Among spectators only two values were checked, water's binding among O on Ru and CO's barrier to burning among O on Rh (with 0.44 of a layer, against the measured 0.5), and the mean absolute error was 0.18 eV (20% of the mean size) in rev-vdW-DF2, 0.33 (37%) in r²SCAN+rVV10, 0.18 (21%) in optB88-vdW and 0.27 (30%) in RPBE. These are too few for a pass.", "A lower arrangement may exist. A fragment that is no step's reactant has seldom had such a start.", "Of 161 random states and tops on covered faces, a search twice as long from another seed found one lower by over 0.1 eV for 29 (18%), by 1.12 eV at most, and only a higher one for 25. It found one for 1 of the 2 that had none.", "In 14 random cases with no spin in the narrower cells, VASP's r²SCAN+rVV10 gave the saddles' heights over their two ends within 0.008 eV of this program's on average (1.0% of their mean size), and 0.04 eV at worst."], "search": "The learned potential PET-MAD relaxed 56 starts, and then 80 changes to the lowest. The starts brought the free molecule down onto the layer or into a hole in it, or took its poses from the clean face, so a lower form may lie behind a barrier. Some were set aside, as it broke up (4 starts); one of the slab's atoms left its site (3 starts); it bonded to a spectator (1 start). Another learned potential relaxed the lowest again. DFT relaxed 6 of the proposed structures.", "reaction": "SiH2Cl2(g) → SiH2Cl2*", "its_energy_eV": {"covered": {"rev-vdW-DF2": -0.25, "r²SCAN+rVV10": -0.26, "optB88-vdW": -0.37, "RPBE": 0.15, "range": "0.52 eV, 202% of their mean size (0.12 eV without RPBE)", "signs": "differ, but only by RPBE's"}, "clean": {"rev-vdW-DF2": -0.46, "r²SCAN+rVV10": -0.47, "optB88-vdW": -0.42, "RPBE": 0.35}}, "rise_from_the_clean_face_eV": {"rev-vdW-DF2": 0.21, "r²SCAN+rVV10": 0.21, "optB88-vdW": 0.05, "RPBE": -0.2, "range": "0.41 eV, 245% of their mean size (0.16 eV without RPBE)", "signs": "differ, but only by RPBE's"}, "entrance": {"about": "A rough estimate of what it costs to get through the layer. PET-MAD pressed the molecule through the layer onto the slab and lifted it off in several ways, and DFT relaxed only the highest point of the lowest one or two, with the height of its centre held and springs that keep its bonds from stretching far, which can raise it. A point whose layer then moved by over 0.8 Å is passed over, so the easiest way in may be lower. It lay 2.2 Å from the slab. That is no saddle, it includes any rearranging of the layer, and the factor has no entropy. The layer moved by up to 0.3 Å in that relaxation, so a point further in may lie higher.", "above_the_free_molecule_eV": {"r²SCAN+rVV10": 1.14, "optB88-vdW": 1.04, "RPBE": 2.77, "signs": "agree"}, "°C": [200, 300, 400], "log10_Boltzmann_factor": {"rev-vdW-DF2": [-12.8, -10.6, -9.0], "r²SCAN+rVV10": [-12.1, -10.0, -8.5], "optB88-vdW": [-11.1, -9.2, -7.8], "RPBE": [-29.5, -24.4, -20.8], "range_without_RPBE": [1.7, 1.4]}}, "in_rev-vdW-DF2": {"bonded": "it lies clear of the slab", "bonded_on_the_clean_face": "Si to 2 Si and 1 Ti; H to 1 Si and 1 Ti", "bonds_to_the_slab_Å": "none, and the nearest contact is 5.89 Å", "own_bonds_Å": {"Cl1–Si2": 2.05, "Si2–H3": 1.48, "Si2–H4": 1.48, "Si2–Cl5": 2.06}, "bader_charge_e": 0.0, "bader_charges_e": {"Cl1": -0.74, "Si2": 2.75, "H3": -0.63, "H4": -0.63, "Cl5": -0.74}, "work_function_eV": {"the_layer_alone": 3.13, "with_it": 3.04}, "wavenumbers_cm-1": "14 18 24 38 39 68 178 501 556 576 685 838 927 2195 2214", "to_the_nearest_spectators_Å": ["Cl1–H(l) 3.12", "Cl5–H(l) 3.15", "Si2–H(l) 3.18"], "structure_Å": "Cl1 0.00 0.00 5.76; Si2 0.06 2.04 6.01; H3 1.05 2.61 5.07; H4 0.38 2.33 7.43; Cl5 -1.78 2.85 5.58; H(l) 0.87 -2.52 4.14; H(l) -2.74 3.32 2.62; H(l) -0.13 2.00 2.84"}, "notes": ["SiH2Cl2* is bound differently on the clean face (Si to 2 Si and 1 Ti; H to 1 Si and 1 Ti), so the two faces' values are of unlike states."], "doubts": ["Some of these results are doubtful; see the notes after them."], "notes_on_the_results": {"doubts": ["SiH2Cl2*, with the layer, moves an atom of the slab by about 1.12 Å, so it doesn't simply lie on the face as that was cut.", "In rev-vdW-DF2 1 of 6 starts of SiH2Cl2* didn't stay as they were. The lowest of those became SiHCl2* + H*, 0.99 eV above the given state, which may be short-lived.", "In rev-vdW-DF2 2 of 5 starts of SiH2Cl2* on the clean face didn't stay as they were. The lowest of those became SiHCl2* + H*, 0.19 eV below the given state, which may be short-lived."]}, "run_times": ["a search for a fragment's layers with the learned potential PET-MAD (204 atoms): 7,792 s on 16 vCPUs (AMD EPYC).", "anneals by molecular dynamics, and relaxations with a learned potential, and not DFT (138 atoms): 134 s on one shared H100.", "relaxations with a learned potential, and not DFT, 2 runs (138 to 143 atoms): 2 to 3 s each on one shared H100.", "rev-vdW-DF2 relaxation of a slab in our DFT code, 11 runs (138 to 143 atoms): 211 to 474 s each on 16 vCPUs (AMD EPYC, Intel Xeon).", "rev-vdW-DF2 single point on a slab in our DFT code, with a search for lower electronic states, 8 runs (138 to 143 atoms): 39 to 506 s each on 16 vCPUs (AMD EPYC, Intel Xeon).", "a search for a fragment's poses with the learned potential PET-MAD (77 atoms): 497 s on 16 vCPUs (AMD EPYC).", "a search for a fragment's poses among spectators with the learned potential PET-MAD (143 atoms): 4,083 s on 16 vCPUs (Intel Xeon).", "r²SCAN+rVV10 single point on a slab in our DFT code, with a search for lower electronic states, 5 runs (138 to 143 atoms): 206 to 275 s each on 16 vCPUs (AMD EPYC, Intel Xeon).", "optB88-vdW single point on a slab in our DFT code, with a search for lower electronic states, 5 runs (138 to 143 atoms): 50 to 116 s each on 16 vCPUs (AMD EPYC, Intel Xeon).", "RPBE single point on a slab in our DFT code, with a search for lower electronic states, 5 runs (138 to 143 atoms): 44 to 67 s each on 16 vCPUs (AMD EPYC, Intel Xeon).", "rev-vdW-DF2 force constants of an adsorbate by finite differences in our DFT code (143 atoms): 670 s on 16 vCPUs (Intel Xeon).", "rev-vdW-DF2 relaxation with a molecule's height held in our DFT code, with the learned potential PET-MAD choosing the steps, 2 runs (143 atoms): 115 to 268 s each on 16 vCPUs (AMD EPYC, Intel Xeon)."]}